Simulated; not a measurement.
{"formula": "Cu8Ge", "space_group": "I4/mmm", "property": "vacancy", "of": {"defect": "Ge vacancy", "charge": 0}, "method": {"name": "r²SCAN supercell, relaxed in a fixed cell", "program": "dft", "known_error": "In 25 pure metals the vacancy's energy was 0.3 eV from the measured one on average and up to 1.1 eV off; no alloy or metallic compound was checked, and of magnetic compounds only two oxides, whose O vacancies were 0.3 and 0.9 eV too high."}, "notes": ["It is in a supercell of 72 atoms that repeats every 10.6 Å."], "caution": "Some of these results are doubtful; see the notes after them.", "structure": {"cell": {"a": 7.614, "c": 3.675}, "sites": [["Cu", "8h", 0.3318, 0.3318, 0], ["Cu", "8i", 0.3355, 0, 0], ["Ge", "2a", 0, 0, 0]], "relaxed_in": "r²SCAN", "starting_structure": "a calculated one from the Alexandria database"}, "values": {"formation_energy_with_its_atom_put_in_its_element_eV": 0.9, "the_same_with_no_atom_moved_eV": 1.03, "element_as": "Ge (space group Fd-3m)", "change_of_net_moment_muB": 0.0}, "ground_state": {"method": "r²SCAN", "program": "dft", "energy_above_hull_meV_per_atom": 10, "magnetic_order": "none"}, "notes_on_the_results": {"notes": ["The energy with no atom moved is rough, since it adds the gain by relaxing as found on the relaxation's coarser k-points.", "Relaxing moves the nearest atoms: 12 Cu by 0.05 Å inwards.", "The final run's finer k-points raised the vacancy's energy by 0.54 eV, which is included. A learned potential (PET-OMat) gave DFT its first guess, and found no other low minimum by pushing the atoms around this vacancy.", "The crystal lies above a mixture that has elemental Ge, so Ge's chemical potential in it may be above the element's, which would raise the energy by as much."]}, "run_times": {"this_property": ["The learned potential PET-OMat, relaxations of a supercell with a vacancy (71 atoms, 1 defect position): 36 s on 16 vCPUs (AMD EPYC).", "r²SCAN relaxation in a fixed cell, 2 runs (16 k-points, 4 steps): 32 s (72 atoms) and 36 s (71 atoms) on 16 vCPUs (Intel Xeon).", "r²SCAN single point, 3 runs (71 atoms): from 50 s (16 k-points, spin-polarised) to 2.1 min (192 k-points) on 16 vCPUs (Intel Xeon), summing to 3.8 min.", "r²SCAN single point, 3 runs: from 16 s (9 atoms, 128 k-points) to 44 s (71 atoms, 16 k-points) on 4 vCPUs (Intel Xeon), summing to 90 s.", "Together these used 95 vCPU-minutes.", "Its runs, timed or not, include those on the perfect crystal, but not any shared ones behind its element's energy."]}}